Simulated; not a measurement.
{"formula": "RuAsTe", "space_group": "P2_1/c", "property": "point defect", "of": {"defect": "I on Te's site"}, "method": {"name": "DD-RSH-CAM supercell at one k-point, with the atoms held where r²SCAN left them after a search in PBEsol, and corrected for its size", "program": "VASP 6.6.1, with our DFT code for the band gap and the permittivities, our DFT code for the step to the valence-band top, and pydefect 0.10.1 for the correction", "known_error": "Seventeen donors' levels were 0.19 eV from measured ones on average, but the six deeper than 0.1 eV were 0.4 off and the worst 1.7. Any check of this hybrid's levels against measurement, here or in the notes, used r²SCAN's step from the supercell's highest filled level to the valence-band top. None was repeated with the hybrid's own step, which is used here. That step is calculated in our DFT code, and is taken to be the same in VASP."}, "notes": ["Charges from +1 to −1 were calculated, in a supercell of 48 atoms whose images lie 9.5 Å apart. There, at one mean-value k-point, away from Γ, VASP relaxed ten defect structures with PBEsol, and then, with r²SCAN, the best at each charge that the defect held. A relaxation stops, often at its first step in the second functional, once it is predicted to gain under 4 meV more in the first or 8 meV in the second, and that gain is counted. One that runs out of steps may have up to 50 meV left. The size correction (after Kumagai and Oba) uses a static permittivity of 23 to 28 by axis.", "Only the nearest neighbours are listed, so longer bonds may be left out."], "caution": "Some of these results are doubtful; see the notes after them.", "values": {"host_band_gap_eV": 1.56, "stable_charges": [1, 0], "further_charges_may_be_stable": true, "transition_levels": [{"charges": "+1/0", "above_valence_band_eV": null, "below_conduction_band_eV": null}]}, "structure": {"cell": {"a": 6.396, "b": 6.327, "c": 6.439, "beta": 113.39}, "sites": [["Ru", "4e", 0.215, 0.009, 0.2056], ["As", "4e", 0.1462, 0.1436, 0.8309], ["Te", "4e", 0.344, 0.6247, 0.134]], "relaxed_in": "r²SCAN", "starting_structure": "a calculated one from the Materials Project"}, "ground_state": {"method": "r²SCAN", "program": "our DFT code", "energy_above_hull_meV_per_atom": 0, "magnetic_order": "none"}, "notes_on_the_results": {"notes": ["VASP then ran DD-RSH-CAM on two of the defect's structures and on the perfect cell, with the atoms held. Those are the states that were stable in r²SCAN or might become so, and the hybrid hasn't tested any other charge. The valence-band top is the perfect cell's highest level, moved by DD-RSH-CAM's own step from its k-point to the true top, and the gap of 1.6 eV is DD-RSH-CAM's by our DFT code. These values leave out spin–orbit coupling, which narrows the ground state's gap by 0.04 eV. The step from the perfect cell's highest filled level to the valence-band top is 0.16 eV, by two DD-RSH-CAM runs in our DFT code on r²SCAN's structures: the perfect supercell at its one k-point, and the crystal's own cell on a k-mesh. Having only one k-point shifts that level, usually downwards through the exact exchange, and counting the step from it cancels that error. DD-RSH-CAM's share of exact exchange falls from 100% at short range to 6% at long range, which is the inverse of the crystal's electronic permittivity, and is half way between at 0.3 Å. Where a band edge is made of d levels whose shell isn't full, DD-RSH-CAM's gap can be far too wide: by 1 to 3 eV in the monoxides from MnO to NiO (Liu et al., 2020, J. Phys.: Condens. Matter 32, 015502). In our tests it is 0.7 eV too wide in TiO₂, whose shell is empty, and in LiCoO₂, whose cobalt has no moment, it is 6.5 eV where HSE06 gives 4.2.", "A carrier is widely spread in the hybrid. In so small a cell its exchange with itself and the size correction then make its level too deep, so that isn't settled.", "As the Fermi level rises through the gap, the defect's charge goes from +1 to 0. (+1/0) isn't settled, and came out 1.39 eV above the valence-band top and 0.17 eV below the conduction-band bottom. No negative state was found to be stable in the gap.", "Counting from the valence-band top, the study from r²SCAN's energies, in HSE06's gap of 1.6 eV, has (+1/0) shallow, about 0.02 eV from the conduction-band bottom by a hydrogen-like model.", "At a charge of +1, it has 3 Ru at 2.69 Å and 1 As at 2.88 Å, where Te had 3 Ru at 2.67 to 2.69 Å and 1 As at 2.71 Å. At a charge of 0, with one unpaired electron and 39% of the atoms' spin on two Ru, it has 3 Ru at 2.69 Å and 1 As at 2.89 Å, where Te had 3 Ru at 2.67 to 2.69 Å and 1 As at 2.71 Å.", "At a charge of 0 a carrier has a wide orbital, which in so small a cell gains up to 0.11 eV too much by exchange with itself, so it may be bound that much less.", "At a charge of −1 the extra electrons spread widely from each of the search's usual starting structures that settled in PBEsol, whose conduction band lies too low. So four distorted starting structures were relaxed again at a k-point where that band lies 0.30 eV higher. None gave a settled structure with those electrons localised in the gap. A DX centre isn't ruled out.", "The remaining notes are on the crystal's structure and ground state.", "Without spin–orbit coupling, a narrow gap in r²SCAN of a compound of Sb, Te, Hg or Tl can be too wide as well as too narrow."]}, "run_times": {"this_property": ["Our DFT code, r²SCAN DFPT permittivity and Born charges with their ground state (12 atoms, 96 k-points, further k-points of its own for the field's response): 57 s on 16 vCPUs (AMD EPYC).", "Our DFT code, RPA@r²SCAN dielectric matrix at one q-point with its ground state (12 atoms, 4 k-points, 998 empty bands, 150 eV screening cutoff): 47 s on 16 vCPUs (Intel Xeon).", "Our DFT code, DD-RSH-CAM single point (12 atoms, 72 k-points): 2.7 min on 16 vCPUs (Intel Xeon).", "Our DFT code, DD-RSH-CAM's screened stand-in single point with band energies (12 atoms, 72 k-points, bands at 6 k-points): 5.0 min on 16 vCPUs (Intel Xeon).", "Our DFT code, r²SCAN single point (12 atoms, 40 k-points): 11 s on 4 vCPUs (Intel Xeon 6975P-C).", "Our DFT code, HSE06 single point with band energies (12 atoms, 72 k-points, bands at 6 k-points): 6.1 min on 16 vCPUs (Intel Xeon).", "Our DFT code, r²SCAN single point with band energies (12 atoms, 80 k-points, bands at 4 k-points): 11 s on 4 vCPUs (Intel Xeon).", "Our DFT code, r²SCAN DFPT Γ-point phonons, permittivity and Born charges with their ground state (12 atoms, 96 k-points, further k-points of its own for the field's response): 6 s on one H100 GPU.", "pydefect, finite-size charge corrections, 10 runs: 2 to 3 s each on 4 vCPUs, summing to 22 s.", "Our DFT code, DD-RSH-CAM single point of the perfect supercell for the step to the valence-band top (48 atoms, 1 k-point): 31 s on 16 vCPUs (Intel Xeon).", "Our DFT code, DD-RSH-CAM single point with band edges for the step to the valence-band top (12 atoms, 100 k-points): 34 s on 16 vCPUs (Intel Xeon).", "Its runs, timed or not, include those on the perfect crystal, and the semilocal search for the defect's structures."]}}